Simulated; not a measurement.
{"material": "amorphous Ti₆₀Al₄₀ oxide", "nominal_atomic_percent": {"Al": 14.29, "O": 64.29, "Ti": 21.43}, "how_its_cells_were_made": "The learned potential PET-MAD-S 1.6 cooled 6 melts of about 98 atoms (starting temperature 3000 to 3600 K) at 65 to 80 K/ps, with its pressure corrected to DFT's, to 45% of their starting temperature, and then to 300 K in a few ps. VASP, in r²SCAN+rVV10 without spin, then relaxed each glass's atoms and volume at 0 K. Springs kept the hot anions from pairing. So fast a quench leaves more disorder than a real glass has, and the composition may really crystallise or unmix.", "cell": "Number 2 of 6. One cell's values scatter about the glass's.", "atoms_in_the_cell": {"Al": 14, "O": 63, "Ti": 21}, "structure": {"method": "A learned potential's quench, last relaxed in r²SCAN+rVV10 by our DFT code.", "cubic_cell_side_angstrom": 10.283, "positions_angstrom": {"Al": [[5.44, 9.67, 4.04], [7.95, 2.95, 2.9], [3.41, 8.29, 2.51], [9.89, 4.51, 4.17], [8.39, 9.17, 4.09], [7.34, 5.11, 9.01], [0.44, 9.86, 5.54], [9.2, 6.64, 7.92], [0.47, 7.61, 2.72], [8.79, 8.3, 0.87], [4.36, 1.58, 10.16], [9.2, 3.84, 7.03], [2.2, 5.43, 3.38], [7.58, 1.1, 5.67]], "O": [[1.07, 5.87, 10.01], [2.01, 8.49, 9.09], [4.35, 3.5, 3.67], [2.39, 1.14, 7.46], [6.16, 1.13, 10.11], [0.13, 3.98, 0.99], [4.61, 1.75, 8.34], [9.1, 7.24, 9.6], [9.36, 6.78, 1.84], [9.16, 4.79, 8.59], [9.38, 5.09, 5.75], [7.52, 6.08, 7.47], [1.66, 8.33, 5.74], [0.36, 8.82, 1.35], [2.9, 0.48, 10.14], [4.32, 8.32, 1.03], [2.75, 4.58, 1.85], [2.18, 7.07, 2.55], [6.23, 5.32, 4.57], [1.4, 2.84, 9.49], [5.89, 0.17, 2.45], [10.13, 8.52, 4.15], [7.01, 2.02, 4.11], [9.5, 2.72, 3.93], [1.44, 0.87, 4.84], [7.81, 5.04, 0.47], [5.85, 6.12, 9.28], [3.46, 6.94, 7.38], [3.3, 5.82, 4.76], [7.65, 7.34, 3.97], [0.87, 1.56, 1.88], [4.09, 3.54, 10.16], [4.35, 8.33, 3.98], [8.48, 1.88, 1.51], [6.9, 9.72, 4.92], [3.39, 2.99, 6.11], [5.59, 7.52, 6.06], [3.96, 9.6, 6.57], [7.01, 7.45, 1.25], [0.5, 6.1, 3.92], [7.61, 0.29, 7.56], [3.55, 6.01, 9.97], [6.35, 3.69, 8.77], [5.91, 1.57, 6.41], [0.68, 6.54, 7.45], [5.02, 4.84, 6.92], [9.12, 0.26, 5.11], [4.19, 1.99, 1.68], [8.43, 4.69, 3.08], [5.37, 5.72, 2.0], [8.2, 9.68, 10.13], [2.67, 4.6, 8.29], [1.39, 3.87, 3.95], [0.5, 3.11, 6.8], [0.39, 0.46, 9.86], [6.32, 3.25, 2.07], [2.56, 9.81, 2.57], [4.47, 0.83, 4.51], [7.99, 2.63, 6.75], [9.0, 7.68, 6.36], [8.28, 9.45, 2.3], [0.17, 9.99, 7.43], [8.84, 1.99, 9.18]], "Ti": [[9.02, 0.2, 8.61], [5.31, 1.89, 3.25], [7.25, 6.11, 2.67], [5.32, 6.94, 0.6], [10.1, 2.29, 0.25], [2.21, 6.76, 8.64], [0.91, 2.1, 3.71], [2.12, 4.42, 0.06], [3.7, 7.99, 5.91], [4.54, 4.59, 5.2], [6.55, 1.93, 8.19], [1.73, 10.2, 8.64], [4.58, 3.9, 1.73], [7.32, 0.45, 1.2], [4.61, 4.82, 8.68], [0.26, 7.04, 5.64], [9.52, 5.57, 0.38], [1.58, 10.25, 1.22], [4.11, 1.22, 6.45], [7.0, 6.6, 5.74], [2.06, 3.0, 7.5]]}}, "density": {"method": "The volume that VASP's r²SCAN+rVV10 gave after the learned potential's quench.", "known_error": "It was 4% from the measured density (root mean square) in 45 oxide glasses and dense films.", "g_per_cm3": 3.65}, "thermal_conductivity": {"method": "Calculated by the harmonic theory of Allen and Feldman, in r²SCAN+rVV10 without spin, by our plane-wave PAW DFT code. That relaxed the cell's atoms again at its volume, to 0.003 eV/Å, and found its force constants by perturbation theory, at 500 eV and Γ. They were interpolated to 4×4×4 wavevectors, with the long-ranged forces of the Born charges. A mode's diffusivity sums its couplings to the others by the heat flux, and we gave that sum's delta function a Gaussian's standard deviation of 1.4 meV, which is four spacings of the lower half of the modes. The modes have Bose–Einstein statistics, and the structure is frozen at every temperature. Anharmonicity, the long free paths of sound waves, any electrons' heat and a film's interfaces are left out.", "known_error": "It usually reads low, and it failed its check on films. For about 55 bulk oxide glasses at room temperature, it gave a median 0.8 of the measured value, and 0.65 to 1.1 for eight in ten. About a quarter of those were measured as diffusivities, which we multiplied by our own heat capacities. For 19 oxide and nitride films the median was 0.8 too, but that range was 0.5 to 1.6, and it predicted the changes between one laboratory's films no better than assuming none. In–Zn and In–Ga–Zn oxides read 0.45 to 0.75, and no oxide of Hf or Zr could be checked. Other temperatures are nearly unchecked, and the cold values can be much lower still, as Si₃N₄'s was at 100 K.", "at_300_k_w_per_m_k": 1.21, "along_x_y_and_z_at_300_k_w_per_m_k": [1.19, 1.2, 1.23], "by_temperature_w_per_m_k": {"100 K": 0.491, "150 K": 0.754, "200 K": 0.954, "250 K": 1.1, "300 K": 1.21, "400 K": 1.34, "500 K": 1.42, "600 K": 1.47}}, "dielectric_response": {"method": "Perturbation theory in r²SCAN+rVV10 by our DFT code, on a shifted 2×2×2 mesh, with the ions' part from the harmonic modes at Γ. One soft mode can dominate that part in a cell.", "known_error": "These weren't themselves checked against measurements. In 356 oxide cells both constants were a median 2% above those of a method in VASP, whose static constant erred by about 25% against measured oxides. That one was 1.6 to 1.8 times too high for five of nine films with much La or Zr, and only 0.4 to 0.6 of the four highest measured constants, those of Nb₂O₅, SrTa₂O₆, LaLuO₃ and a bismuth borate.", "electronic_dielectric_constant": 4.46, "static_dielectric_constant": 25.2, "mean_born_charges_e": {"Al": 3.17, "O": -2.3, "Ti": 4.79}}, "run_times": ["r²SCAN+rVV10 relaxation, perturbation theory with a field and Allen–Feldman sums in our DFT code (98 atoms): 405 s on 16 vCPUs (AMD EPYC)."]}